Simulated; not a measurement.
{"formula": "Pd3Cu2Si", "space_group": "Cmmm", "property": "relaxed structure and formation energy", "method": {"name": "r²SCAN", "program": "dft", "known_error": "On alloys and other crystals with few anions or none in our tests, it missed measured formation enthalpies by 0.05 eV per atom and volumes by 1.5% on average. Its competing phases and elements may have used any of our builds. Put on one zero, their energies agreed within 0.13 meV per atom in nine of ten, but about one magnetic run in fifty ended in another state."}, "notes": ["A learned potential took the relaxation's first steps, and DFT finished it. No distortion of lower symmetry was looked for, except any that an order of spins or orbitals brings, so the crystal may be unstable against one.", "The hull is built from a list of measured and predicted phases of these elements, in the same method. Most of those were relaxed by a learned potential and then loosely by DFT, which in a few left the potential's cell as it was.", "In our tests the cohesive energies of 22 transition metals missed by 0.4 eV per atom on average, and a compound carries its elements' errors in proportion.", "The states at the Fermi level are averaged over about 0.1 eV.", "A label such as Pd1 counts that element's sites, in the structure's order.", "The formation energy is relative to fcc Pd (ferromagnetic in r²SCAN, unlike the real metal; the moments lower that metal by about 10 meV per Pd atom), fcc Cu and diamond Si.", "Our list of phases has no other structure of this formula, so none was compared."], "structure": {"cell": {"a": 4.03, "b": 12.192, "c": 6.482}, "sites": [["Pd", "4k", 0, 0, 0.2513], ["Pd", "8n", 0, 0.3284, 0.2726], ["Cu", "2b", 0.5, 0, 0], ["Cu", "2c", 0.5, 0, 0.5], ["Cu", "4i", 0, 0.1686, 0], ["Si", "4j", 0, 0.1537, 0.5]], "relaxed_in": "r²SCAN", "before_relaxation": {"source": "a calculated one from the Alexandria database", "space_group": "Cmmm", "cell": {"a": 4.065, "b": 12.34, "c": 6.578}, "sites": [["Pd", "4k", 0, 0, 0.2504], ["Pd", "8n", 0, 0.3284, 0.2746], ["Cu", "2b", 0.5, 0, 0], ["Cu", "2c", 0.5, 0, 0.5], ["Cu", "4i", 0, 0.1693, 0], ["Si", "4j", 0, 0.1528, 0.5]]}}, "values": {"formation_energy_eV_per_atom": -0.35, "energy_above_hull_meV_per_atom": 58, "cohesive_energy_eV_per_atom": 4.48, "band_gap_eV": 0.0, "states_at_fermi_level_per_eV_per_atom": 0.31, "unenhanced_sommerfeld_coefficient_mJ_per_K2_per_mol_of_atoms": 0.73, "density_g_per_cm3": 9.9, "volume_Å3_per_atom": 13.27, "magnetic_order": "none", "dimensions_of_bonding": 3, "is_polar": false, "nearest_neighbours_Å": {"Pd–Si": 2.47, "Pd–Cu": 2.56}, "neighbours": {"Pd1": "2 Si at 2.47 Å, 6 Cu (2 at 2.58, 2 at 2.59 and 2 at 2.62 Å) and 4 Pd at 2.91 Å", "Pd2": "3 Si (2 at 2.51 and 1 at 2.59 Å), 5 Cu at 2.56 to 2.74 Å and 5 Pd (2 at 2.78, 2 at 2.91 and 1 at 2.95 Å)", "Cu1": "8 Pd (4 at 2.59 and 4 at 2.74 Å) and 4 Cu at 2.88 Å", "Cu2": "8 Pd (4 at 2.56 and 4 at 2.58 Å) and 4 Si at 2.75 Å [distorted cuboctahedron]", "Cu3": "8 Pd (2 at 2.62, 2 at 2.63 and 4 at 2.68 Å) and 4 Cu (2 at 2.83 and 2 at 2.88 Å)", "Si": "8 Pd (2 at 2.47, 4 at 2.51 and 2 at 2.59 Å) and 2 Cu at 2.75 Å"}, "shortest_distances_of_other_pairs_Å": {"Si–Si": 3.09}, "lowest_mixture_of_other_formulas": [{"formula": "PdCu3", "space_group": "P4/mmm", "share_of_atoms": 0.444, "formation_energy_eV_per_atom": -0.102, "structure_is_from": "the Materials Project"}, {"formula": "Pd2Si", "space_group": "P-62m", "share_of_atoms": 0.333, "formation_energy_eV_per_atom": -0.683, "structure_is_from": "the Materials Project"}, {"formula": "Pd3Si", "space_group": "Pnma", "share_of_atoms": 0.222, "formation_energy_eV_per_atom": -0.608, "structure_is_from": "the Materials Project"}], "energy_above_that_mixture_meV_per_atom": 58}, "notes_on_the_results": {"notes": ["No lower state came from starting with parallel spins."]}, "run_times": {"relaxation_and_ground_state": ["The learned potential PET-MAD, first guess at the structure, which DFT may not use (12 atoms): 14 s on 4 vCPUs (AMD EPYC).", "r²SCAN single point, 5 runs (12 atoms): from 15 s (192 k-points, light settings) to 66 s (540 k-points) on 4 vCPUs (Intel Xeon), summing to 2.6 min.", "r²SCAN relaxation, 2 runs (12 atoms): 28 s (240 k-points, 6 steps) and 35 s (540 k-points, 5 steps) on 16 vCPUs (Intel Xeon).", "r²SCAN single point with band energies (12 atoms, 300 k-points, bands at 244 k-points): 29 s on 16 vCPUs (Intel Xeon).", "Together these used 36 vCPU-minutes."]}}